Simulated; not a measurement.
{"formula": "YAu3Al", "space_group": "P2_1/m", "property": "relaxed structure and formation energy", "method": {"name": "r²SCAN", "program": "our DFT code", "known_error": "On alloys and other crystals with few anions or none in our tests, it missed measured formation enthalpies by 0.05 eV per atom and volumes by 1.5% on average. Its competing phases and elements may have used any of our builds. Put on one zero, their energies agreed within 0.13 meV per atom in nine of ten, but about one magnetic run in fifty ended in another state."}, "notes": ["A learned potential took the relaxation's first steps, and DFT finished it. No distortion of lower symmetry was looked for, except any that an order of spins or orbitals brings, so the crystal may be unstable against one.", "The values with spin–orbit coupling rest on a further run, with no atom moved. All the others leave it out. In our tests on six compounds, our DFT code and VASP differed by 0.01 eV per atom on average in the coupling's effect on the formation energy.", "The hull is built from a list of measured and predicted phases of these elements, in the same method. Most of those were relaxed by a learned potential and then loosely by DFT, which in a few left the potential's cell as it was.", "In our tests the cohesive energies of 22 transition metals missed by 0.4 eV per atom on average, and a compound carries its elements' errors in proportion.", "The states at the Fermi level are averaged over about 0.1 eV.", "A label such as Au1 counts that element's sites, in the structure's order.", "The formation energy is relative to hcp Y (ferromagnetic in r²SCAN, unlike the real metal; the moments lower that metal by about 40 meV per Y atom), fcc Au and fcc Al.", "Our list of phases has no other structure of this formula, so none was compared."], "values": {"formation_energy_eV_per_atom": -0.719, "energy_above_hull_meV_per_atom": 24, "cohesive_energy_eV_per_atom": 4.31, "band_gap_eV": 0.0, "states_at_fermi_level_per_eV_per_atom": 0.34, "unenhanced_sommerfeld_coefficient_mJ_per_K2_per_mol_of_atoms": 0.8, "density_g_per_cm3": 12.12, "volume_Å3_per_atom": 19.37, "magnetic_order": "none", "formation_energy_with_spin_orbit_eV_per_atom": -0.744, "band_gap_with_spin_orbit_eV": 0.0, "states_at_fermi_level_with_spin_orbit_per_eV_per_atom": 0.34, "dimensions_of_bonding": 3, "is_polar": false, "nearest_neighbours_Å": {"Au–Al": 2.54, "Y–Au": 3.04}, "neighbours": {"Y": "10 Au at 3.04 to 3.43 Å and 3 Al (2 at 3.37 and 1 at 3.59 Å)", "Au1": "3 Al (1 at 2.54 and 2 at 2.73 Å), 3 Au (1 at 2.81 and 2 at 2.91 Å) and 3 Y (2 at 3.04 and 1 at 3.06 Å)", "Au2": "3 Al (1 at 2.64 and 2 at 2.74 Å), 4 Au (1 at 2.81 and 3 at 2.86 Å) and 3 Y (2 at 3.09 and 1 at 3.12 Å)", "Au3": "1 Al at 2.63 Å, 5 Au (1 at 2.86, 2 at 2.91 and 2 at 2.92 Å) and 4 Y (2 at 3.07, 1 at 3.42 and 1 at 3.43 Å)", "Al": "7 Au at 2.54 to 2.74 Å, 3 Y (2 at 3.37 and 1 at 3.59 Å) and 2 Al at 3.56 Å"}, "shortest_distances_of_other_pairs_Å": {"Y–Y": 3.84}, "lowest_mixture_of_other_formulas": [{"formula": "Y2Au6Al3", "space_group": "R-3c", "share_of_atoms": 0.489, "formation_energy_eV_per_atom": -0.73, "structure_is_by_analogy": true}, {"formula": "Y2Au9Al3", "space_group": "C2/c", "share_of_atoms": 0.311, "formation_energy_eV_per_atom": -0.651, "structure_is_from": "Alexandria"}, {"formula": "YAu2", "space_group": "I4/mmm", "share_of_atoms": 0.2, "formation_energy_eV_per_atom": -0.919, "structure_is_from": "the Materials Project"}], "energy_above_that_mixture_meV_per_atom": 24}, "structure": {"cell": {"a": 6.568, "b": 4.383, "c": 6.978, "beta": 105.37}, "sites": [["Y", "2e", 0.1938, 0.25, 0.1905], ["Au", "2e", 0.0987, 0.25, 0.7366], ["Au", "2e", 0.4803, 0.25, 0.6255], ["Au", "2e", 0.6522, 0.25, 0.0467], ["Al", "2e", 0.7785, 0.25, 0.4366]], "relaxed_in": "r²SCAN", "before_relaxation": {"source": "a calculated one from the Alexandria database", "space_group": "P2_1/m", "cell": {"a": 6.627, "b": 4.421, "c": 6.991, "beta": 104.45}, "sites": [["Y", "2e", 0.1945, 0.25, 0.1902], ["Au", "2e", 0.0937, 0.25, 0.7352], ["Au", "2e", 0.4807, 0.25, 0.6282], ["Au", "2e", 0.653, 0.25, 0.0489], ["Al", "2e", 0.7778, 0.25, 0.437]]}}, "notes_on_the_results": {"notes": ["The relaxed crystal is itself among the listed phases, one from Alexandria.", "No lower state came from starting with parallel or opposed spins."]}, "run_times": {"relaxation_and_ground_state": ["The learned potential PET-MAD, first guess at the structure, which DFT may not use (10 atoms): 18 s on 4 vCPUs (AMD EPYC).", "Our DFT code, r²SCAN single point, 5 runs (10 atoms): from 12 s (200 k-points, light settings) to 15 s (48 k-points, spin-polarised) on 4 vCPUs (AMD EPYC), summing to 69 s.", "Our DFT code, r²SCAN single point, 9 runs: from 7 s (10 atoms, 160 k-points, spin-polarised, light settings) to 27 s (20 atoms, 105 k-points, spin-polarised, light settings) on 16 vCPUs (AMD EPYC), summing to 2.2 min.", "Our DFT code, r²SCAN relaxation, 2 runs (10 atoms, 6 steps): 16 s (210 k-points) and 21 s (448 k-points) on 16 vCPUs (AMD EPYC).", "Our DFT code, r²SCAN single point with band energies (10 atoms, 240 k-points, bands at 333 k-points): 14 s on 16 vCPUs (AMD EPYC).", "Our DFT code, r²SCAN single point with density of states (10 atoms, 120 k-points, 960-point k-mesh for the density of states): 15 s on 16 vCPUs (AMD EPYC).", "Our DFT code, r²SCAN+SOC single point with density of states (10 atoms, 120 k-points, 960-point k-mesh for the density of states): 43 s on 16 vCPUs (AMD EPYC).", "Together these used 70 vCPU-minutes."]}}